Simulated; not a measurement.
{"material": "amorphous Ta₅₉Ti₂₃Te₁₈ oxide", "family": "optical oxide films and glasses", "design": {"base": "Ta", "second": "Ti", "second_percent": 23, "third": "Te", "third_percent": 18, "fourth": null, "fourth_percent": 0}, "nominal_atomic_percent": {"O": 69.65, "Ta": 17.91, "Te": 5.46, "Ti": 6.98}, "method": "The learned potential PET-MAD-S 1.6 cooled 6 melts of about 100 atoms (starting temperature 3900 to 4400 K) at 86 to 97 K/ps, with its pressure corrected to DFT's, to 45% of their starting temperature, and then to 300 K in a few ps. r²SCAN+rVV10 then relaxed each glass's atoms and volume at 0 K. Springs kept the hot anions from pairing. So fast a quench leaves more disorder than a real glass has, and the composition may really crystallise or unmix. VASP then calculated the cells in r²SCAN+rVV10 at one k-point, without spin. A cell counts as relaxed if no force is over 0.15 eV/Å. A learned potential proposes how the ions follow a strain or a field, and directions in which it slides are pinned. That can leave one cell's modulus a fifth too high. The moduli are Voigt's averages, an upper bound. Neighbours are counted within 1.32 times the cation's usual distance to its three nearest anions, and their means are over the cations. The mean bond length averages each kind of bond's median. The formation energy is from the elements' crystals and molecules, whose runs had their own cutoff and k-meshes, with no correction. The electrons' responses are plain r²SCAN's. The spectrum is of independent electrons on a finer mesh, with the empty bands raised by HSE06's shift. Tauc's line is fitted where α is 30,000 to 200,000 per cm, and no gap is given where it ends well below the cells' lowest transitions. The index is at 633 nm, from ε∞ in a finite field, with that spectrum's dispersion.", "check_against_measurements": {"summary": "Against measurements on dense films and bulk glasses of oxides and oxynitrides, this method's mean error, and its root-mean-square error in a change, were: density 1% low and 5% (45 cases); Young's modulus 18% low and 21% (29 cases); index 1% high and 3% (34 cases); dielectric constant κ 3% low and 37% (76 cases); Tauc gap 13% low and 23% (31 cases, and 1 with no value). Over amorphous materials of all sorts, they were 1% high and 2% for 50 bond lengths, and 1% high and 13% for 53 coordination numbers. No formation energy or thermal conductivity was compared.", "properties": {"density": {"bar": "met", "least_change_taken_as_resolved": "12%"}, "Young's modulus": {"bar": "missed, with an error in a change of 21% (23% among films), against a bar of 11% and 64% for predicting no change", "least_change_taken_as_resolved": "26%"}, "refractive index": {"bar": "missed, with an error in a change of 4.1% among films, against a bar of 3.5% and 19% for predicting no change", "least_change_taken_as_resolved": "7%"}, "dielectric constant κ": {"bar": "missed, with an error in a change of 37% (45% among films), against a bar of 15% and 90% for predicting no change", "least_change_taken_as_resolved": "57%"}, "Tauc gap": {"bar": "missed, with an error in a change of 23%, against a bar of 9% and 39% for predicting no change", "least_change_taken_as_resolved": "26%"}, "mean bond length": {"bar": "missed, with an error in a change of 2.7% among films, against a bar of 2% and 22% for predicting no change", "least_change_taken_as_resolved": "4%"}, "mean coordination number": {"bar": "missed, with an error in a change of 13% (15% among films), against a bar of 10% and 69% for predicting no change", "least_change_taken_as_resolved": "17%"}}}, "density_g_per_cm3": {"mean": 6.47, "standard_error": 0.088, "cells": 6}, "youngs_modulus_gpa": {"mean": 84.101, "standard_error": 5.728, "cells": 6}, "refractive_index": {"mean": 2.143, "standard_error": 0.013, "cells": 4}, "static_dielectric_constant": {"mean": 19.949, "standard_error": 0.597, "cells": 4}, "tauc_gap_ev": {"mean": 4.23, "standard_error": 0.089, "cells": 4}, "mean_coordination": {"mean": 5.317, "standard_error": 0.053, "cells": 6}, "mean_bond_length_angstrom": {"mean": 1.949, "standard_error": 0.004, "cells": 6}, "formation_energy_ev_per_atom": {"mean": -2.766, "standard_error": 0.012, "cells": 6}, "reuss_lower_bound_on_youngs_modulus_gpa": 71.926, "neighbours": {"O": {"Ta": {"number": 1.483, "median_distance_angstrom": 1.962}, "Te": {"number": 0.29, "median_distance_angstrom": 1.922}, "Ti": {"number": 0.543, "median_distance_angstrom": 1.925}}, "Ta": {"O": {"number": 5.769, "median_distance_angstrom": 1.962}}, "Te": {"O": {"number": 3.697, "median_distance_angstrom": 1.922}}, "Ti": {"O": {"number": 5.429, "median_distance_angstrom": 1.925}}}, "spectrum": {"note": "Near and below the gap it includes the defect states that so fast a quench leaves.", "photon_energy_ev": [3.2, 3.7, 4.2, 4.7, 5.2, 5.7, 6.2, 6.7, 7.2], "epsilon_2": [0.0, 0.001, 0.084, 0.547, 2.094, 4.064, 5.094, 5.638, 5.657]}, "notes_on_the_results": {"remarks": ["HSE06's highest filled and lowest empty levels at Γ, which may be a defect's, lie 4.32, 4.06, 4.38, 3.76 eV apart in the cells. It puts the six levels on each side of the gap 1.11 eV further apart, on average, than r²SCAN does.", "Tauc's line is fitted to the cells' mean r²SCAN spectrum of independent electrons, raised by that much, where α is 30,000 to 200,000 cm⁻¹. α first reaches 10,000 cm⁻¹ at 4.40 eV and 100,000 cm⁻¹ at 4.95 eV.", "The cells' own indices are 2.125, 2.172, 2.156, 2.120, and those cells' mean density is 6.377 g/cm³."]}, "run_times": ["melt and quench on the learned potential PET-MAD-S 1.6 (with VASP's single points, to correct its pressure), 6 runs (99 to 102 atoms): 7,339 to 13,269 s each on 4 vCPUs (AMD EPYC).", "r²SCAN+rVV10 relaxation in VASP, 6 runs (99 to 102 atoms): 537 to 2,819 s each on 16 vCPUs (AMD EPYC, Intel Xeon).", "r²SCAN response to a field in VASP, 4 runs (99 to 102 atoms): 2,335 to 2,915 s each on 16 vCPUs (AMD EPYC).", "r²SCAN+rVV10 force constants in VASP, 4 runs (99 to 102 atoms): 581 to 961 s each on 16 vCPUs (AMD EPYC, Intel Xeon).", "r²SCAN+rVV10 elastic constants in VASP, 6 runs (99 to 102 atoms): 992 to 2,675 s each on 16 vCPUs (AMD EPYC, Intel Xeon).", "HSE06 levels in VASP, 4 runs (99 to 102 atoms): 225 to 335 s each on 16 vCPUs (AMD EPYC, Intel Xeon).", "r²SCAN optical spectrum in VASP, 4 runs (99 to 102 atoms): 540 to 941 s each on 16 vCPUs (AMD EPYC, Intel Xeon)."]}